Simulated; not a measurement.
{"material": "ZrO2 with Ni on 3.12% of the cation sites and compensating vacancies on 1.56% of the O sites, stress-free", "series": ["ZrO2 with 1 X on cation sites and 1 anion vacancy, in a cell of 32 formula units, stress-free: the element X changes", "Fluorite oxides with 1 Ni on cation sites and 1 anion vacancy, in a cell of 32 formula units, stress-free: the host changes", "ZrO2 with n Ni on cation sites and n anion vacancies, in a cell of 32 formula units, stress-free: the number n changes"], "method": "Plane-wave PAW DFT in our DFT code, with static nuclei, in a neutral periodic cell of 32 formula units, Zr31NiO63. Structures were searched with the learned potential PET-MAD, which also proposed the steps, and relaxed on r²SCAN+rVV10's forces at the k-point (¼, ¼, ¼). Values in r²SCAN, PBEsol and LDA are each relaxed again in that functional, on its own lattice, and HSE06's are single points on the r²SCAN+rVV10 structures. Energies, gaps and charges are taken on four k-points that include Γ, after a search for lower electronic states, which also tries spin in the main method, and in the others if the gap is narrow. A gap is between the last filled and the first empty level there, a defect's included. The smooth cutoff is centred at 570 eV, or 510 eV in HSE06. The cell's edges are free and its angles held. The polar phase's long axis is a, its polar and spacer layers alternate along b, and its polar axis is c. Space groups are those of the pure oxides. The starting state was tested for a plateau by relaxing its atoms further, towards 0.001 eV/Å, and then its cell if they moved, and any fall of over 0.5 meV per formula unit was kept. The reversed states and any minimum on a route weren't tested so. The cations are in one fixed quasi-random arrangement. The moments of Ni start high and parallel, and there is no Hubbard U. Coordinations are Hoppe's effective ones, with their weighted bond lengths. The dopants' and vacancies' sites aren't searched again in the reversed state, so it can differ in energy. Uniform reversal is a climbing elastic band on which the rows of anions along c are held in step, as is the ions' net shift along a and b. The atoms are otherwise free. A barrier is its top over the starting state. That top wasn't tested for a second unstable direction, so a lower way may lie beside it. The polarisation is half the charge that a reversal moves along c, by Berry phases. Those phases, and the images' and the reversed state's energies, are at (¼, ¼, ¼). The steepest slope is the field along c at which the band's own path would run downhill throughout. Nothing is relaxed in a field, so it only estimates the intrinsic coercive field. Real films switch by nuclei and moving walls, at lower fields. The free path holds no atoms, and its barrier depends on the cell's size. It was searched with PET-MAD, on which its way between the saddles rests. The other methods have only the saddle that is highest in the main one.", "known_errors": ["The checks against measurements give mean differences, for r²SCAN+rVV10 unless another method is named. Our marks were set beforehand. A value's is in brackets, and changes between compositions or stresses have to be within 50% of their size, with 80% going the right way.", "The polarisation by the tetragonal route, against spontaneous ones inferred from Y-doped HfO2 films: 12% off on 3 values (mark 20%). This met our marks.", "That polarisation, against √3 times the remanent one of (111) HfO2 films with Ce, Y or Zr: 2.1 times as large on 5 values (mark 20%); the changes are 46% off; 2 of 2 go the right way. This missed our marks. A remanent value counts only the part of a film that is polar and switches.", "The steepest slope of a uniform reversal's energy against its polarisation, on the route where it's least, against the coercive fields along c of (111) HfO2 films with Ce, Y or Zr: 7.7 times as large on 5 values (mark 50%). This missed our marks. Films switch by nuclei and moving walls.", "Barriers have no measured values. Other dopants weren't checked, nor the effects of vacancies or strain.", "VASP's r²SCAN+rVV10 differs by 4% on 22 barriers (of 74 meV per formula unit on average).", "In undoped crystals, on 24 barriers (of 106 meV per formula unit on average), the differences from the RPA are 5% for r²SCAN+rVV10, 7% for r²SCAN, 5% for PBEsol, 9% for LDA and 12% for HSE06.", "The free path is searched twice, the second time harder, and the lower sound one is kept. ", "Our DFT code warns that the Berry phases' mesh is coarse, but 2×2×4 k-points changed 15 polarisations by 0.3% at most.", "Another quasi-random arrangement of the dopants changed 48 uniform barriers by 11% on average, and 37 meV per formula unit at most."], "doubts": ["Some of these results are doubtful; see the notes after them."], "starting_state": {"r²SCAN+rVV10": {"a_b_c_A": [5.267, 5.057, 5.094], "volume_per_cation_site_A3": 33.92, "by_element": {"Ni": {"coordination": 4.8, "bond_A": 2.038, "bader_charge_e": 1.28}, "Zr": {"coordination": 6.6, "bond_A": 2.142, "bader_charge_e": 2.69}, "O": {"coordination": 3.4, "bond_A": 2.139, "bader_charge_e": -1.34}}, "mean_anion_shifts_from_fluorite_A": {"tetragonal_along_a": 0.353, "polar_along_c": 0.269, "antipolar_along_c": 0.273}, "moment_muB": 2.0}, "gap_eV": {"r²SCAN+rVV10": 2.64, "HSE06": 4.5}}, "uniform_reversal": {"by the tetragonal structure": {"motion": "The threefold oxygens go back through their fluorite sites, and the same layers end polar.", "barrier_meV_per_formula_unit": {"r²SCAN+rVV10": 37.8, "r²SCAN": 38.2, "PBEsol": 39.0, "LDA": 35.2, "HSE06": 37.8}, "polarisation_uC_per_cm2": {"r²SCAN+rVV10": 49.3, "r²SCAN": 47.4, "PBEsol": 50.2, "LDA": 50.8}, "steepest_slope_as_a_field_there_and_back_MV_per_cm": {"r²SCAN+rVV10": [10.4, 8.9], "r²SCAN": [10.4, 8.3], "PBEsol": [10.7, 8.6], "LDA": [10.6, 14.3]}, "reversed_state's_energy_meV_per_formula_unit": {"r²SCAN+rVV10": 19.2, "r²SCAN": 20.1, "PBEsol": 20.1, "LDA": 15.1}, "r²SCAN+rVV10": {"tetragonal_minimum": "yes", "anions'_mean_travel_against_the_cations_A": 0.539, "effective_charge_of_an_anion_over_that_travel_e": -1.97, "images": {"charge_switched_uC_per_cm2": [0.0, 6.6, 13.6, 22.2, 27.9, 35.7, 47.3, 58.5, 67.4, 73.8, 83.8, 92.2, 98.7], "energy_meV_per_formula_unit": [0.0, 6.3, 21.1, 35.3, 37.7, 27.8, 16.7, 23.2, 32.0, 34.5, 27.5, 18.1, 19.2], "largest_force_left_eV_per_A": 0.07}}, "top": {"r²SCAN+rVV10": {"a_b_c_A": [5.228, 5.089, 5.096], "volume_per_cation_site_A3": 33.89, "by_element": {"Ni": {"coordination": 4.6, "bond_A": 2.02, "bader_charge_e": 1.3}, "Zr": {"coordination": 6.3, "bond_A": 2.137, "bader_charge_e": 2.69}, "O": {"coordination": 3.2, "bond_A": 2.133, "bader_charge_e": -1.34}}, "mean_anion_shifts_from_fluorite_A": {"tetragonal_along_a": 0.295, "polar_along_c": 0.107, "antipolar_along_c": 0.087}, "moment_muB": 2.0}, "gap_eV": {"r²SCAN+rVV10": 2.31, "HSE06": 4.61}}}, "with the layers changing roles": {"motion": "The spacer layers turn polar as the polar ones turn into spacers. Halfway is the Pbcn structure, or the tetragonal one where the antipolar shift vanishes.", "barrier_meV_per_formula_unit": {"r²SCAN+rVV10": 46.9, "r²SCAN": 45.4, "PBEsol": 47.2, "LDA": 46.0, "HSE06": 44.8}, "polarisation_uC_per_cm2": {"r²SCAN+rVV10": 49.6, "r²SCAN": 47.2, "PBEsol": 49.9, "LDA": 52.1}, "steepest_slope_as_a_field_there_and_back_MV_per_cm": {"r²SCAN+rVV10": [9.7, 7.3], "r²SCAN": [9.7, 7.0], "PBEsol": [10.1, 7.1], "LDA": [9.5, 6.9]}, "reversed_state's_energy_meV_per_formula_unit": {"r²SCAN+rVV10": 22.1, "r²SCAN": 22.1, "PBEsol": 23.9, "LDA": 25.9}, "antipolar_shift_near_halfway_A": {"r²SCAN+rVV10": 0.01, "r²SCAN": 0.02, "PBEsol": 0.01, "LDA": 0.01}, "r²SCAN+rVV10": {"anions'_mean_travel_against_the_cations_A": 0.541, "effective_charge_of_an_anion_over_that_travel_e": -1.97, "images": {"charge_switched_uC_per_cm2": [0.0, 5.7, 11.6, 17.5, 24.3, 31.5, 40.6, 49.8, 58.9, 67.4, 74.4, 81.3, 87.3, 93.2, 99.1], "energy_meV_per_formula_unit": [0.0, 4.5, 15.2, 26.9, 34.6, 35.0, 30.2, 28.6, 34.3, 43.6, 46.9, 42.8, 34.1, 25.8, 22.1], "largest_force_left_eV_per_A": 0.08}}, "top": {"r²SCAN+rVV10": {"a_b_c_A": [5.244, 5.092, 5.096], "volume_per_cation_site_A3": 34.01, "by_element": {"Ni": {"coordination": 4.5, "bond_A": 2.024, "bader_charge_e": 1.31}, "Zr": {"coordination": 6.3, "bond_A": 2.134, "bader_charge_e": 2.69}, "O": {"coordination": 3.2, "bond_A": 2.132, "bader_charge_e": -1.34}}, "mean_anion_shifts_from_fluorite_A": {"tetragonal_along_a": 0.309, "polar_along_c": -0.13, "antipolar_along_c": 0.117}, "moment_muB": 2.0}, "gap_eV": {"r²SCAN+rVV10": 2.47, "HSE06": 4.72}}}, "across the cation planes": {"motion": "The threefold oxygens go on through a plane of cations, by the Pbcm structure. That moves charge the opposite way to the other two routes.", "barrier_meV_per_formula_unit": {"r²SCAN+rVV10": 129.8, "r²SCAN": 141.7, "PBEsol": 134.7, "LDA": 131.3, "HSE06": 160.9}, "polarisation_uC_per_cm2": {"r²SCAN+rVV10": 66.3, "r²SCAN": 67.7, "PBEsol": 66.1, "LDA": 66.0}, "steepest_slope_as_a_field_there_and_back_MV_per_cm": {"r²SCAN+rVV10": [13.5, 13.5], "r²SCAN": [14.3, 14.3], "PBEsol": [14.0, 14.0], "LDA": [13.9, 13.9]}, "reversed_state's_energy_meV_per_formula_unit": {"r²SCAN+rVV10": 0.0, "r²SCAN": 0.0, "PBEsol": 0.0, "LDA": 0.0}, "r²SCAN+rVV10": {"anions'_mean_travel_against_the_cations_A": 0.715, "effective_charge_of_an_anion_over_that_travel_e": -2.0, "images": {"charge_switched_uC_per_cm2": [0.0, 8.6, 19.3, 33.3, 49.2, 66.3, 83.4, 99.3, 113.3, 124.0, 132.6], "energy_meV_per_formula_unit": [0.0, 9.4, 34.6, 73.2, 112.7, 129.7, 112.7, 73.2, 34.7, 9.4, 0.0], "largest_force_left_eV_per_A": 0.07}}, "top": {"r²SCAN+rVV10": {"a_b_c_A": [5.29, 5.004, 5.005], "volume_per_cation_site_A3": 33.13, "by_element": {"Ni": {"coordination": 4.9, "bond_A": 2.019, "bader_charge_e": 1.29}, "Zr": {"coordination": 6.1, "bond_A": 2.124, "bader_charge_e": 2.67}, "O": {"coordination": 3.1, "bond_A": 2.109, "bader_charge_e": -1.34}}, "mean_anion_shifts_from_fluorite_A": {"tetragonal_along_a": 0.355, "polar_along_c": 0.616, "antipolar_along_c": 0.616}, "moment_muB": 2.0}, "gap_eV": {"r²SCAN+rVV10": 2.43, "HSE06": 4.43}}}}, "easiest_uniform_route": {"r²SCAN+rVV10": "by the tetragonal structure", "r²SCAN": "by the tetragonal structure", "PBEsol": "by the tetragonal structure", "LDA": "by the tetragonal structure", "HSE06": "by the tetragonal structure"}, "lowest_free_path_found": {"search": "PET-MAD relaxed 14 paths, towards 3 reversed states. The one that was kept, by its r²SCAN+rVV10 top, began as the route by the tetragonal structure, taken as a moving front. It has 2 high summits in PET-MAD, of which r²SCAN+rVV10 refined 2.", "barrier_meV_per_formula_unit": {"r²SCAN+rVV10": 31.3, "r²SCAN": 31.9, "PBEsol": 31.8, "LDA": 26.9, "HSE06": 31.7}, "note": "Its rows of oxygen are in step at its top, as at a saddle of uniform reversal, though a single atom can lead the motion there. That top is lower than the bands above found.", "r²SCAN+rVV10": {"barrier_eV_per_cell": 1.0, "rows_of_oxygen_at_the_top": {"under a fifth of the way": 0, "on their way": 8, "over four fifths of the way": 0}}, "top": {"r²SCAN+rVV10": {"a_b_c_A": [5.224, 5.089, 5.098], "volume_per_cation_site_A3": 33.88, "by_element": {"Ni": {"coordination": 4.9, "bond_A": 2.025, "bader_charge_e": 1.3}, "Zr": {"coordination": 6.4, "bond_A": 2.138, "bader_charge_e": 2.69}, "O": {"coordination": 3.2, "bond_A": 2.135, "bader_charge_e": -1.34}}, "mean_anion_shifts_from_fluorite_A": {"tetragonal_along_a": 0.298, "polar_along_c": 0.11, "antipolar_along_c": 0.086}, "moment_muB": 2.0}, "gap_eV": {"r²SCAN+rVV10": 2.43, "HSE06": 4.45}}}, "changes": {"from": "ZrO2, stress-free", "the barrier to uniform reversal by the tetragonal structure, in meV per formula unit": {"r²SCAN+rVV10": -4.4, "r²SCAN": -2.6, "PBEsol": -2.5, "LDA": -3.8, "HSE06": -3.3, "methods_agree_on_the_sign": "yes"}, "the barrier to uniform reversal with the layers changing roles, in meV per formula unit": "Not compared, as the two cases' bands pass by different structures halfway.", "the barrier to uniform reversal across the cation planes, in meV per formula unit": {"r²SCAN+rVV10": 0.7, "r²SCAN": -0.7, "PBEsol": -0.1, "LDA": 0.6, "HSE06": -2.9, "methods_agree_on_the_sign": "too close to tell"}, "the barrier on the lowest free path found, in meV per formula unit": {"r²SCAN+rVV10": -10.9, "r²SCAN": -8.9, "PBEsol": -9.8, "LDA": -11.4, "HSE06": -9.2, "methods_agree_on_the_sign": "yes"}, "the polarisation that reverses by the tetragonal structure, in μC/cm²": {"r²SCAN+rVV10": -4.4, "r²SCAN": -4.3, "PBEsol": -4.3, "LDA": -5.6, "methods_agree_on_the_sign": "yes"}, "the polarisation that reverses across the cation planes, in μC/cm²": {"r²SCAN+rVV10": -0.2, "r²SCAN": -0.1, "PBEsol": -0.1, "LDA": -0.1, "methods_agree_on_the_sign": "too close to tell"}}, "r²SCAN+rVV10_structure_at_the_top_by_the_tetragonal_structure": {"cell_A": [[10.456, 0.0, 0.0], [0.0, 10.178, 0.0], [0.0, 0.0, 10.192]], "fractional_positions": {"Ni": "0.0426 0.0206 0.0342", "Zr": "0.0039 0.0041 0.5102; 0.9927 0.2398 0.2561; 0.9907 0.2457 0.7656; 0.0084 0.5030 0.0132; 0.0054 0.4999 0.5061; 0.9925 0.7485 0.2546; 0.0009 0.7401 0.7487; 0.2480 0.9978 0.2624; 0.2376 0.0020 0.7642; 0.2545 0.2463 0.0090; 0.2519 0.2458 0.5119; 0.2420 0.5035 0.2596; 0.2411 0.5019 0.7614; 0.2497 0.7527 0.0095; 0.2536 0.7512 0.5109; 0.5082 0.0036 0.0096; 0.5070 0.0073 0.5061; 0.4918 0.2486 0.2608; 0.4888 0.2489 0.7551; 0.5004 0.4986 0.0128; 0.5042 0.5039 0.5108; 0.4904 0.7437 0.2611; 0.4902 0.7464 0.7580; 0.7499 0.0005 0.2539; 0.7377 0.0137 0.7547; 0.7546 0.2465 0.0090; 0.7583 0.2489 0.5068; 0.7465 0.4969 0.2623; 0.7451 0.5063 0.7646; 0.7393 0.7434 0.0228; 0.7556 0.7490 0.5120", "O": "0.1546 0.1376 0.1524; 0.1026 0.1372 0.3986; 0.1429 0.1331 0.6473; 0.1028 0.1436 0.8978; 0.0903 0.3868 0.1553; 0.1626 0.3912 0.4074; 0.0868 0.3876 0.6552; 0.1614 0.3912 0.9078; 0.1445 0.6309 0.1335; 0.1019 0.6333 0.3846; 0.1443 0.6327 0.6363; 0.1010 0.6294 0.8838; 0.0972 0.8820 0.1550; 0.1611 0.8901 0.4042; 0.0933 0.8833 0.6445; 0.1408 0.8818 0.8964; 0.4012 0.1187 0.1357; 0.3541 0.1202 0.3871; 0.3928 0.1178 0.6350; 0.3511 0.1157 0.8873; 0.3423 0.3667 0.1532; 0.4098 0.3634 0.4062; 0.3375 0.3628 0.6554; 0.4081 0.3614 0.9039; 0.3927 0.6191 0.1370; 0.3521 0.6209 0.3864; 0.3944 0.6187 0.6361; 0.3486 0.6208 0.8865; 0.3441 0.8639 0.1529; 0.4098 0.8654 0.4046; 0.3371 0.8611 0.6600; 0.4106 0.8632 0.9067; 0.6505 0.1243 0.1306; 0.6057 0.1327 0.3809; 0.6403 0.1404 0.6308; 0.5985 0.1336 0.8821; 0.5929 0.3799 0.1513; 0.6579 0.3882 0.4054; 0.5866 0.3967 0.6604; 0.6606 0.3924 0.9073; 0.6393 0.6232 0.1447; 0.6028 0.6365 0.3935; 0.6475 0.6391 0.6435; 0.5977 0.6348 0.8937; 0.5939 0.8774 0.1499; 0.6644 0.8915 0.4069; 0.5873 0.8935 0.6569; 0.6799 0.8958 0.9091; 0.9025 0.1104 0.1364; 0.8547 0.1170 0.3863; 0.8931 0.1200 0.6353; 0.8468 0.1306 0.8776; 0.8415 0.3565 0.1560; 0.9089 0.3627 0.4015; 0.8350 0.3655 0.6537; 0.9052 0.3815 0.8982; 0.8910 0.6121 0.1364; 0.8506 0.6178 0.3881; 0.8974 0.6164 0.6343; 0.8532 0.6570 0.8813; 0.8415 0.8551 0.1517; 0.9116 0.8620 0.4051; 0.8447 0.8640 0.6694"}}, "notes_on_the_results": {"doubts": ["The free path reaches the same state as the route by the tetragonal structure over a lower top whose rows are also in step, so that band's barrier may be only an upper bound. The rest of the free path needn't be uniform, though."]}, "run_times": ["tighter r²SCAN+rVV10 relaxations of the phases in our DFT code, 4 runs (95 atoms): 107 to 217 s each on 8 vCPUs (AMD EPYC, Intel Xeon).", "one route's r²SCAN+rVV10 relaxations and elastic bands in our DFT code, with starts and steps from PET-MAD, 3 runs (95 atoms): 1,976 to 3,304 s each on 4 vCPUs (AMD EPYC).", "one route's r²SCAN+rVV10 relaxations and elastic bands in our DFT code, with starts and steps from PET-MAD (95 atoms): 2,139 s on 8 vCPUs (AMD EPYC).", "a search for paths with PET-MAD, and its r²SCAN+rVV10 saddles in our DFT code, 2 runs (95 atoms): 1,240 to 1,562 s each on 16 vCPUs (AMD EPYC).", "r²SCAN+rVV10 single points in our DFT code, with a search for lower electronic states and Bader charges (95 atoms): 721 s on 16 vCPUs (AMD EPYC).", "the phases, bands and saddle relaxed again in r²SCAN, in our DFT code, with steps from PET-MAD (95 atoms): 5,279 s on 8 vCPUs (AMD EPYC).", "tighter r²SCAN relaxations of the phases in our DFT code (95 atoms): 441 s on 8 vCPUs (AMD EPYC).", "r²SCAN single points in our DFT code, with a search for lower electronic states (95 atoms): 765 s on 16 vCPUs (AMD EPYC).", "the phases, bands and saddle relaxed again in PBEsol, in our DFT code, with steps from PET-MAD (95 atoms): 3,912 s on 8 vCPUs (AMD EPYC).", "tighter PBEsol relaxations of the phases in our DFT code (95 atoms): 370 s on 8 vCPUs (AMD EPYC).", "PBEsol single points in our DFT code, with a search for lower electronic states (95 atoms): 720 s on 16 vCPUs (AMD EPYC).", "the phases, bands and saddle relaxed again in LDA, in our DFT code, with steps from PET-MAD (95 atoms): 4,044 s on 8 vCPUs (AMD EPYC).", "tighter LDA relaxations of the phases in our DFT code (95 atoms): 466 s on 8 vCPUs (Intel Xeon).", "LDA single points in our DFT code, with a search for lower electronic states (95 atoms): 350 s on 16 vCPUs (AMD EPYC).", "HSE06 single points in our DFT code, with a search for lower electronic states (95 atoms): 162 s on one H200.", "r²SCAN+rVV10 single points in our DFT code, with a search for lower electronic states and Berry phases (95 atoms): 1,655 s on 16 vCPUs (AMD EPYC).", "r²SCAN single points in our DFT code, with a search for lower electronic states and Berry phases (95 atoms): 1,534 s on 16 vCPUs (AMD EPYC).", "PBEsol single points in our DFT code, with a search for lower electronic states and Berry phases (95 atoms): 1,000 s on 16 vCPUs (AMD EPYC).", "LDA single points in our DFT code, with a search for lower electronic states and Berry phases (95 atoms): 1,390 s on 16 vCPUs (AMD EPYC)."]}